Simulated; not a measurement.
{"formula": "KMoO2(AsO4)", "space_group": "Pnma", "property": "relaxed structure and formation energy", "method": {"name": "r²SCAN", "program": "dft", "known_error": "On oxides and halides in our tests, it missed measured formation enthalpies by 0.07 eV per atom and volumes by 1% on average. Its competing phases and elements may have used any of our builds. Put on one zero, their energies agreed within 0.13 meV per atom in nine of ten, but about one magnetic run in fifty ended in another state."}, "notes": ["A learned potential took the relaxation's first steps, and DFT finished it. No distortion of lower symmetry was looked for, except any that an order of spins or orbitals brings, so the crystal may be unstable against one.", "The hull is built from a list of measured and predicted phases of these elements, in the same method. Most of those were relaxed by a learned potential and then loosely by DFT, which in a few left the potential's cell as it was.", "In our tests the cohesive energies of 22 transition metals missed by 0.4 eV per atom on average, and a compound carries its elements' errors in proportion.", "A label such as O1 counts that element's sites, in the structure's order.", "The formation energy is relative to bcc K, bcc Mo, black As (not its usual form) and O₂ molecules.", "Our list of phases has no other structure of this formula, so none was compared.", "In a wide-gap oxide of Ti, V, Nb, Ta, Mo or W, the gap in r²SCAN is typically 0 to 15% below the measured edge of absorption, by our tests."], "values": {"formation_energy_eV_per_atom": -1.883, "energy_above_hull_meV_per_atom": 0, "cohesive_energy_eV_per_atom": 4.82, "band_gap_eV": 3.08, "gap_is_direct": false, "least_direct_gap_eV": 3.24, "density_g_per_cm3": 4.08, "volume_Å3_per_atom": 13.85, "magnetic_order": "none", "dimensions_of_bonding": 3, "is_polar": false, "nearest_neighbours_Å": {"As–O": 1.68, "Mo–O": 1.7, "K–O": 2.62}, "neighbours": {"K": "10 O at 2.62 to 3.21 Å", "Mo": "6 O (2 at 1.70 to 1.71 and 4 at 1.99 to 2.25 Å, the nearest two 102° apart) [MoO₆ octahedron, uneven bonds, angles 78 to 102°]", "As": "4 O (2 at 1.68 and 2 at 1.70 Å) [AsO₄ tetrahedron, angles 107 to 117°]", "O1": "1 Mo at 1.71 Å and 2 K at 2.97 Å", "O2 and O4": "1 As at 1.68 Å, 1 Mo at 2.17 to 2.25 Å (As–O–Mo 118 to 130°) and 2 K at 2.77 to 2.97 Å", "O3": "1 Mo at 1.70 Å and 2 K at 2.62 Å", "O5": "1 As at 1.70 Å, 1 Mo at 1.99 Å (As–O–Mo 132°) and 1 K at 3.21 Å"}, "shortest_distances_of_other_pairs_Å": {"K–K": 3.32, "K–Mo": 3.97}, "lowest_mixture_of_other_formulas": [{"formula": "K2MoAs2O9", "space_group": "P2_1/c", "share_of_atoms": 0.518, "formation_energy_eV_per_atom": -1.813, "structure_is_from": "the Materials Project"}, {"formula": "KMo2O5(AsO4)", "space_group": "P2_12_12_1", "share_of_atoms": 0.481, "formation_energy_eV_per_atom": -1.942, "structure_is_by_analogy": true}], "energy_above_that_mixture_meV_per_atom": -8}, "measured": ["Measured at an unlisted temperature: a = 10.679 Å, b = 6.618 Å and c = 6.978 Å (Zid and Jouini, Acta Crystallographica C, 1996; COD 2004378). The relaxed volume is 1.1% larger. In the measured cell, the relaxed fractional coordinates put every atom within 0.04 Å of its measured place.", "Measured: volume 13.70 Å³/atom (293 K, diffraction)."], "structure": {"cell": {"a": 10.782, "b": 6.646, "c": 6.959}, "sites": [["K", "4a", 0, 0, 0], ["Mo", "4c", 0.1602, 0.25, 0.4542], ["As", "4c", 0.3459, 0.25, 0.0418], ["O", "4c", 0.0901, 0.25, 0.6749], ["O", "4c", 0.2062, 0.25, 0.1499], ["O", "4c", 0.3126, 0.25, 0.5161], ["O", "4c", 0.4715, 0.25, 0.1847], ["O", "8d", 0.1488, 0.5432, 0.3972]], "relaxed_in": "r²SCAN", "before_relaxation": {"source": "a measured one from the Crystallography Open Database", "space_group": "Pnma", "cell": {"a": 10.679, "b": 6.618, "c": 6.978}, "sites": [["K", "4a", 0, 0, 0], ["Mo", "4c", 0.1597, 0.25, 0.4508], ["As", "4c", 0.3448, 0.25, 0.0387], ["O", "4c", 0.0911, 0.25, 0.6705], ["O", "4c", 0.2055, 0.25, 0.1495], ["O", "4c", 0.3124, 0.25, 0.5135], ["O", "4c", 0.4695, 0.25, 0.1827], ["O", "8d", 0.1494, 0.5447, 0.3938]]}}, "notes_on_the_results": {"notes": ["Through its 6 O, Mo shares corners with 4 As. Through its 4 O, As shares corners with 4 Mo. That count leaves out K.", "The relaxed crystal is itself among the listed phases, one from the Materials Project, and the Materials Project or the COD lists a sample in its space group.", "No moments survive from a start with parallel spins.", "The band gap is indirect, from a point near k = (0, 0, 0.32) to the zone-boundary point k = (0, 0.5, 0.5). The least direct gap lies at a point near k = (0, 0.29, 0.08). Here k is in the reciprocal axes of the conventional cell."]}, "run_times": {"relaxation_and_ground_state": ["The learned potential PET-MAD, first guess at the structure, which DFT may not use (36 atoms): 15 s on 4 vCPUs (AMD EPYC).", "r²SCAN single point, 2 runs (36 atoms): 13 s (24 k-points, spin-polarised) and 14 s (72 k-points) on 16 vCPUs (AMD EPYC).", "r²SCAN relaxation (36 atoms, 24 k-points, 7 steps): 16 s on 16 vCPUs (AMD EPYC).", "r²SCAN single point with band energies, 3 runs (36 atoms, 24 k-points): from 12 s (bands at 11 k-points) to 20 s (bands at 45 k-points) on 16 vCPUs (AMD EPYC), summing to 47 s.", "Together these used 25 vCPU-minutes."]}}